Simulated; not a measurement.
{"formula": "Ba2GaTaO6", "space_group": "Fm-3m", "property": "vacancy", "of": {"defect": "O vacancy", "charge": 0}, "method": {"name": "r²SCAN supercell, relaxed in a fixed cell", "program": "dft", "known_error": "In 25 pure metals the vacancy's energy was 0.3 eV from the measured one on average and up to 1.1 eV off, and O's in twelve oxides 0.8 eV and up to 1.9; no alloy or metallic compound was checked, and of magnetic compounds only two oxides, whose O vacancies were 0.3 and 0.9 eV too high."}, "notes": ["It is in a supercell of 80 atoms that repeats every 11.4 Å.", "In the compound the chemical potential of O is at most its element's, and wherever it is lower, the vacancy costs less by as much.", "Only the neutral defect was calculated, though in a crystal with a gap a charged one may cost less.", "The values leave out spin–orbit coupling.", "The remaining notes are on the crystal's structure and ground state.", "In a wide-gap oxide of Ti, V, Nb, Ta, Mo or W, the gap in r²SCAN is typically 0 to 15% below the measured edge of absorption, by our tests.", "With spin–orbit coupling a gap in r²SCAN is usually too narrow, so it needn't be nearer the real one than the gap without."], "structure": {"cell": {"a": 8.062}, "sites": [["Ba", "8c", 0.25, 0.25, 0.25], ["Ga", "4a", 0, 0, 0], ["Ta", "4b", 0.5, 0.5, 0.5], ["O", "24e", 0.2518, 0, 0]], "relaxed_in": "r²SCAN", "starting_structure": "a calculated one from the Alexandria database"}, "values": {"formation_energy_with_its_atom_put_in_its_element_eV": 5.9, "the_same_with_no_atom_moved_eV": 6.47, "element_as": "O₂ molecules", "change_of_net_moment_muB": 0.0}, "ground_state": {"method": "r²SCAN", "program": "dft", "energy_above_hull_meV_per_atom": 0, "magnetic_order": "none"}, "notes_on_the_results": {"notes": ["Relaxing moves the nearest atoms: 1 Ta by 0.10 Å outwards; 1 Ga by 0.46 Å inwards.", "The crystal's gap in r²SCAN is 4.46 eV, and the vacancy leaves 2.0 electrons in it, about 1.6 eV above the valence band.", "A learned potential (PET-OMat) gave DFT its first guess, and found no other low minimum by pushing the atoms around this vacancy. From the undistorted crystal, DFT reached the same energy."]}, "run_times": {"this_property": ["The learned potential PET-OMat, relaxations of a supercell with a vacancy (79 atoms, 1 defect position): 40 s on 16 vCPUs (Intel Xeon).", "r²SCAN relaxation in a fixed cell, 3 runs (2×2×2 k-mesh): from 27 s (79 atoms, 11 steps) to 28 s (80 atoms, 6 steps) on 16 vCPUs (AMD EPYC), summing to 82 s.", "r²SCAN single point, 5 runs (79 atoms): from 18 s (16 k-points) to 27 s (2×2×2 k-mesh, spin-polarised) on 16 vCPUs (AMD EPYC), summing to 1.8 min.", "r²SCAN single point, 2 runs: 7 s (10 atoms, 128 k-points) and 40 s (79 atoms, 2×2×2 k-mesh) on 4 vCPUs (AMD EPYC).", "Together these used 65 vCPU-minutes.", "Its runs, timed or not, include those on the perfect crystal, but not any shared ones behind its element's energy."]}}